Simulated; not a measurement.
{"formula": "MgPd2Si", "space_group": "Cmcm", "property": "plasma frequency and Fermi velocity", "method": {"name": "r²SCAN", "program": "The DFT code and BoltzTraP2 26.3.1", "known_error": "In our tests on 28 metals, its plasma frequencies missed the measured ones by 13% in the median and were mostly too high, most of all in the magnets Fe and FeSn, at 1.7 and 2.6 times the measured."}, "notes": ["BoltzTraP2 interpolated the bands from 1920 irreducible k-points. The sums over the Fermi surface are at 300 K, without spin–orbit coupling. The plasma frequency is Drude's, unscreened. All electrons are taken to have one mean free path λ, which isn't calculated. Correlations that make electrons heavier are left out."], "structure": {"cell": {"a": 3.239, "b": 10.568, "c": 7.139}, "sites": [["Mg", "4c", 0, 0.0286, 0.25], ["Pd", "8f", 0, 0.3609, 0.0435], ["Si", "4c", 0, 0.7575, 0.25]], "relaxed_in": "r²SCAN", "starting_structure": "a calculated one from the Open Quantum Materials Database"}, "values": {"plasma_frequency_eV": 4.93, "rms_fermi_velocity_1e5_m_per_s": 7.14, "resistivity_times_mean_free_path_1e-16_ohm_m2": 15.5, "lowest_plasma_frequency_eV": 4.29, "highest_plasma_frequency_eV": 5.64, "resistivity_times_mean_free_path_along_best_axis_1e-16_ohm_m2": 12.6, "resistivity_times_mean_free_path_along_worst_axis_1e-16_ohm_m2": 18.0}, "ground_state": {"method": "r²SCAN", "program": "dft", "energy_above_hull_meV_per_atom": 0, "magnetic_order": "none"}, "notes_on_the_results": {"notes": ["The plasma frequency is 5.64 eV along a, 4.77 along c and 4.29 along b, with a root mean square of 4.93. On their own k-mesh, these sums have 0.28 states per eV and atom at the Fermi level.", "The resistivity times λ is 12.6 × 10⁻¹⁶ Ω m² along a, 17.2 along c and 18.0 along b, with a harmonic mean of 15.5."]}, "run_times": {"this_property": ["r²SCAN single point with band energies (8 atoms, 400 k-points, bands at 120 k-points): 21 s on 4 vCPUs (AMD EPYC).", "r²SCAN single point with band energies, 7 runs (8 atoms, 400 k-points): from 11 s (bands at 320 k-points) to 16 s (bands at 960 k-points) on 16 vCPUs, summing to 89 s.", "BoltzTraP2, band interpolation and Boltzmann transport, 4 runs (8 atoms): from 13 s (5 bands, 120 irreducible k-points) to 33 s (6 bands, 1,920 irreducible k-points) on 4 vCPUs (AMD EPYC), summing to 74 s.", "Together these used 30 vCPU-minutes."]}}